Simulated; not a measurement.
{"material": "amorphous Hf₀.₆In₀.₄O₁.₈ on GaN", "family": "amorphous insulators on GaN and silicon carbide", "design": {"channel": "GaN", "host": "Hf", "guest": "In", "share": 0.4, "nitrogen": 0}, "what": "one cell of amorphous Hf₀.₆In₀.₄O₁.₈", "formula": "Hf24In16O72", "method": "Quenched from the melt with the learned potential PET-MAD, which also gave the vibrations, and relaxed with its cell in r²SCAN (our DFT code). The gap with vibrations is from one snapshot, so its difference from the gap at rest is noisy. A gap is at Γ. It passes over one filled level for every 20 anions, and up to as many empty ones that are spread over fewer than ten atoms. The optical permittivity is from r²SCAN in VASP.", "check_against_measurements": {"summary": "Barriers for holes were compared with 18 photoemission values from three groups, mostly of simple oxides on GaN. A change of insulator within one group's values was 0.63 eV off, against 1.03 eV for predicting no change, but among the metal oxides alone it was hardly better than predicting no change. Barriers for electrons failed the same check (1.6 eV off, no better than no change), and oxynitrides, the interface's own dipole and the other properties are unchecked.", "properties": {"barrier for holes": {"bar": "missed, with an error in a change of 0.63 eV, where 0.5 was allowed and predicting no change gives 1.03", "least_change_taken_as_resolved": "0.65 eV"}}, "failed": {"barrier for electrons": "an error in a change of 1.63 eV, against a bar of 0.50 and 1.60 for predicting no change"}}, "known_limit": "Against 12 measured cases on GaN and SiC, ten of this method's conduction edges were within about 0.8 eV, as often high as low. MgO's was about 3 eV too low, and that of an oxide of Al and Ti 1.5 eV too high. So a change in the barrier for electrons between insulators was no better than predicting none.", "caveats": ["By our own rule, a cell is partly crystallised if its cations' strongest Bragg peak is over half a perfect crystal's. Glassy ones have 0.15 to 0.4 of it, and some lie between.", "The hybrid's gaps of these glasses can miss those of real films by about 2 eV either way. Silica's is 9.9 eV against a measured 8.9 (Afanas'ev and Stesmans, 2000), and MgO's barriers on GaN are 2.3 eV for holes and 0.1 for electrons, against a measured 1.2 and 2.8 (Supardan and colleagues, 2019)."], "quench_ps": 14.4, "partly_crystallised": false, "density_g_cm3": 8.271, "optical_permittivity_zz": 4.134, "gap_ev": {"r2scan": 3.242, "hse06": 4.238, "dielectric_dependent_pbe0": 4.903, "dielectric_dependent_pbe0_with_vibrations": 4.662}, "cations": {"Hf": {"anions_around": 6.25, "median_bond_angstrom": 2.113}, "In": {"anions_around": 5.812, "median_bond_angstrom": 2.169}}, "largest_force_left_ev_angstrom": 0.051, "structure_from_learned_potential": {"lattice_angstrom": [[11.351, 0.0, 0.0], [0.0, 11.351, 0.0], [0.0, 0.0, 11.351]], "sites_fractional": [["In", 0.7605, 0.0939, 0.5827], ["Hf", 0.9954, 0.1303, 0.0319], ["O", 0.0068, 0.6003, 0.8179], ["In", 0.4267, 0.7481, 0.2322], ["O", 0.8593, 0.0149, 0.0773], ["O", 0.3929, 0.8393, 0.6547], ["In", 0.999, 0.3089, 0.5743], ["In", 0.2025, 0.926, 0.4212], ["In", 0.8961, 0.5498, 0.6333], ["O", 0.4663, 0.1373, 0.1927], ["Hf", 0.1675, 0.5948, 0.4905], ["O", 0.1, 0.2568, 0.4225], ["O", 0.491, 0.4452, 0.5897], ["O", 0.5573, 0.3664, 0.3403], ["O", 0.0759, 0.265, 0.9271], ["O", 0.4445, 0.8153, 0.0251], ["O", 0.8123, 0.1695, 0.9339], ["O", 0.782, 0.6244, 0.7531], ["O", 0.8243, 0.8604, 0.2769], ["In", 0.0733, 0.6139, 0.19], ["O", 0.6583, 0.2203, 0.4888], ["O", 0.9327, 0.1384, 0.6248], ["O", 0.1053, 0.753, 0.4661], ["In", 0.7209, 0.166, 0.1015], ["O", 0.26, 0.7064, 0.1474], ["In", 0.3497, 0.0077, 0.705], ["O", 0.4964, 0.1017, 0.6625], ["O", 0.029, 0.7776, 0.2583], ["O", 0.8787, 0.7239, 0.5558], ["O", 0.772, 0.9206, 0.5038], ["O", 0.3598, 0.6065, 0.5089], ["Hf", 0.0992, 0.7544, 0.7829], ["In", 0.2898, 0.4883, 0.1637], ["Hf", 0.4772, 0.0039, 0.0553], ["O", 0.4457, 0.4619, 0.0661], ["O", 0.6199, 0.4127, 0.842], ["Hf", 0.5758, 0.489, 0.1958], ["Hf", 0.8693, 0.6616, 0.9247], ["O", 0.9059, 0.6312, 0.1015], ["Hf", 0.7565, 0.7996, 0.6584], ["Hf", 0.8221, 0.9613, 0.8976], ["In", 0.327, 0.5026, 0.69], ["O", 0.5743, 0.769, 0.3825], ["O", 0.0263, 0.4915, 0.5242], ["O", 0.693, 0.6114, 0.9625], ["O", 0.1891, 0.6414, 0.6739], ["Hf", 0.6129, 0.5897, 0.7953], ["O", 0.5587, 0.1658, 0.9822], ["O", 0.1426, 0.5004, 0.0472], ["In", 0.7925, 0.3225, 0.8318], ["Hf", 0.729, 0.3768, 0.4206], ["O", 0.9843, 0.0378, 0.8666], ["O", 0.5687, 0.9, 0.1788], ["O", 0.6539, 0.3574, 0.0872], ["Hf", 0.2866, 0.1724, 0.1876], ["Hf", 0.0712, 0.0595, 0.7076], ["O", 0.4137, 0.2988, 0.7994], ["Hf", 0.4004, 0.4341, 0.426], ["Hf", 0.944, 0.8308, 0.4169], ["O", 0.9371, 0.3857, 0.7337], ["Hf", 0.6237, 0.7736, 0.027], ["O", 0.8779, 0.2894, 0.4099], ["O", 0.6496, 0.9649, 0.9682], ["O", 0.4367, 0.9828, 0.8705], ["O", 0.2698, 0.0976, 0.3498], ["O", 0.0281, 0.9767, 0.4204], ["O", 0.6843, 0.102, 0.2703], ["O", 0.8876, 0.2463, 0.1435], ["O", 0.4168, 0.2481, 0.4779], ["O", 0.3488, 0.8247, 0.3878], ["Hf", 0.9371, 0.8532, 0.1275], ["Hf", 0.6614, 0.9168, 0.3344], ["O", 0.3063, 0.0053, 0.1], ["O", 0.2088, 0.4215, 0.8087], ["O", 0.54, 0.007, 0.4285], ["O", 0.1093, 0.1979, 0.1627], ["O", 0.8807, 0.4511, 0.9478], ["Hf", 0.246, 0.2489, 0.8527], ["O", 0.9898, 0.4486, 0.2336], ["Hf", 0.5004, 0.3328, 0.9596], ["Hf", 0.4609, 0.7518, 0.5173], ["O", 0.7326, 0.9731, 0.7335], ["Hf", 0.5333, 0.1606, 0.3581], ["O", 0.691, 0.2121, 0.7231], ["Hf", 0.2444, 0.2075, 0.4998], ["O", 0.6006, 0.7671, 0.8456], ["O", 0.326, 0.2553, 0.0123], ["O", 0.8012, 0.8122, 0.0112], ["O", 0.2181, 0.0782, 0.8177], ["In", 0.8369, 0.4533, 0.1242], ["O", 0.0293, 0.775, 0.9748], ["O", 0.0731, 0.8896, 0.6801], ["In", 0.5925, 0.0731, 0.8164], ["O", 0.581, 0.6619, 0.1588], ["O", 0.2387, 0.8089, 0.8711], ["O", 0.7523, 0.4608, 0.5622], ["O", 0.8759, 0.8129, 0.8024], ["In", 0.536, 0.28, 0.6426], ["O", 0.314, 0.3331, 0.2724], ["O", 0.7394, 0.4866, 0.2761], ["Hf", 0.0016, 0.2874, 0.2794], ["O", 0.2255, 0.0395, 0.5722], ["O", 0.1917, 0.5475, 0.3207], ["Hf", 0.0605, 0.4448, 0.8999], ["O", 0.606, 0.7095, 0.6254], ["O", 0.1538, 0.2295, 0.6633], ["O", 0.0698, 0.9719, 0.0963], ["In", 0.2079, 0.8543, 0.0465], ["O", 0.2568, 0.4065, 0.5326], ["O", 0.4303, 0.5516, 0.288], ["In", 0.4155, 0.7863, 0.8365], ["O", 0.4337, 0.6006, 0.8008]]}, "structure_after_r2scan": {"lattice_angstrom": [[11.73, -0.117, -0.032], [-0.117, 11.201, -0.021], [-0.032, -0.021, 11.113]], "sites_fractional": [["In", 0.7634, 0.0985, 0.5822], ["Hf", 0.9967, 0.131, 0.0342], ["O", 0.0021, 0.6014, 0.8077], ["In", 0.4285, 0.7468, 0.2283], ["O", 0.8631, 0.0154, 0.0769], ["O", 0.3969, 0.8377, 0.6591], ["In", 0.002, 0.3053, 0.5762], ["In", 0.203, 0.9192, 0.4221], ["In", 0.8995, 0.5501, 0.6316], ["O", 0.4598, 0.1368, 0.1979], ["Hf", 0.1736, 0.5899, 0.4932], ["O", 0.1002, 0.257, 0.4216], ["O", 0.4944, 0.4483, 0.5903], ["O", 0.5594, 0.3693, 0.343], ["O", 0.0751, 0.2641, 0.9252], ["O", 0.4505, 0.8102, 0.0355], ["O", 0.8074, 0.1695, 0.9289], ["O", 0.7788, 0.6216, 0.748], ["O", 0.8303, 0.8597, 0.2768], ["In", 0.0775, 0.6157, 0.19], ["O", 0.6587, 0.2228, 0.4902], ["O", 0.9326, 0.134, 0.6259], ["O", 0.1072, 0.7466, 0.4675], ["In", 0.7227, 0.1699, 0.0971], ["O", 0.258, 0.7044, 0.1469], ["In", 0.3421, 0.0035, 0.7147], ["O", 0.4814, 0.1081, 0.6724], ["O", 0.0352, 0.7831, 0.2566], ["O", 0.8774, 0.7219, 0.5492], ["O", 0.7773, 0.9221, 0.5013], ["O", 0.3622, 0.6068, 0.5072], ["Hf", 0.1111, 0.7467, 0.7856], ["In", 0.2897, 0.4906, 0.1604], ["Hf", 0.4778, 0.0037, 0.0604], ["O", 0.4449, 0.459, 0.0663], ["O", 0.6142, 0.4087, 0.8339], ["Hf", 0.5761, 0.4876, 0.1949], ["Hf", 0.867, 0.6656, 0.9165], ["O", 0.9099, 0.6429, 0.1001], ["Hf", 0.7556, 0.7989, 0.6505], ["Hf", 0.8186, 0.9679, 0.8945], ["In", 0.3314, 0.4943, 0.6969], ["O", 0.575, 0.7718, 0.3821], ["O", 0.0331, 0.4906, 0.53], ["O", 0.6976, 0.6113, 0.9609], ["O", 0.2015, 0.6372, 0.6776], ["Hf", 0.6123, 0.5901, 0.7889], ["O", 0.5514, 0.1662, 0.9797], ["O", 0.1375, 0.5001, 0.046], ["In", 0.7853, 0.3265, 0.8291], ["Hf", 0.732, 0.3763, 0.4198], ["O", 0.98, 0.0398, 0.8641], ["O", 0.58, 0.9049, 0.1776], ["O", 0.6511, 0.3585, 0.0836], ["Hf", 0.2832, 0.1722, 0.1862], ["Hf", 0.0693, 0.0538, 0.7057], ["O", 0.3995, 0.316, 0.7948], ["Hf", 0.4047, 0.4344, 0.4258], ["Hf", 0.9496, 0.8294, 0.4167], ["O", 0.9336, 0.3817, 0.7346], ["Hf", 0.6301, 0.7753, 0.0289], ["O", 0.8784, 0.2911, 0.4111], ["O", 0.6508, 0.969, 0.9684], ["O", 0.4353, 0.976, 0.8765], ["O", 0.2596, 0.0928, 0.3483], ["O", 0.0333, 0.9755, 0.4362], ["O", 0.6832, 0.1093, 0.2683], ["O", 0.8907, 0.2467, 0.1427], ["O", 0.4156, 0.2435, 0.4751], ["O", 0.3525, 0.8276, 0.3858], ["Hf", 0.937, 0.8518, 0.1251], ["Hf", 0.6689, 0.9173, 0.3355], ["O", 0.3094, 0.0017, 0.1021], ["O", 0.1978, 0.4241, 0.8074], ["O", 0.5538, 0.0065, 0.4344], ["O", 0.1104, 0.2054, 0.1636], ["O", 0.8787, 0.4547, 0.9473], ["Hf", 0.2387, 0.2508, 0.851], ["O", 0.9826, 0.4582, 0.2389], ["Hf", 0.4945, 0.3318, 0.9551], ["Hf", 0.4615, 0.7544, 0.5167], ["O", 0.7251, 0.9724, 0.7275], ["Hf", 0.5356, 0.1604, 0.3604], ["O", 0.6861, 0.2091, 0.7223], ["Hf", 0.2438, 0.207, 0.4968], ["O", 0.5959, 0.7656, 0.8487], ["O", 0.3236, 0.2522, 0.0102], ["O", 0.8016, 0.8151, 0.008], ["O", 0.2107, 0.0749, 0.8236], ["In", 0.8357, 0.4661, 0.1261], ["O", 0.03, 0.7782, 0.965], ["O", 0.0752, 0.8807, 0.6851], ["In", 0.5883, 0.0645, 0.8132], ["O", 0.586, 0.6616, 0.1605], ["O", 0.245, 0.8059, 0.877], ["O", 0.755, 0.4602, 0.5643], ["O", 0.8637, 0.8179, 0.7965], ["In", 0.536, 0.2822, 0.6453], ["O", 0.3168, 0.3327, 0.2726], ["O", 0.7373, 0.4905, 0.2753], ["Hf", 0.0009, 0.2935, 0.2797], ["O", 0.2271, 0.036, 0.5755], ["O", 0.1926, 0.5418, 0.3188], ["Hf", 0.0536, 0.4422, 0.8963], ["O", 0.6052, 0.7077, 0.624], ["O", 0.152, 0.2261, 0.6634], ["O", 0.07, 0.975, 0.0975], ["In", 0.2029, 0.8573, 0.0516], ["O", 0.2629, 0.4025, 0.5328], ["O", 0.4314, 0.5533, 0.2846], ["In", 0.4154, 0.7784, 0.8447], ["O", 0.4381, 0.5941, 0.808]]}, "run_times": ["r²SCAN and HSE06 on the channel's crystal in our DFT code (4 atoms): 11 s on 16 vCPUs (Intel Xeon).", "melt, quench and vibrations of the glass with PET-MAD, 6 runs (112 atoms): 2,584 to 2,791 s each on 4 vCPUs (AMD EPYC).", "r²SCAN relaxation of the glass in our DFT code, 6 runs (112 atoms): 167 to 700 s each on 16 vCPUs (AMD EPYC, Intel Xeon).", "levels of the glass in our DFT code, once with HSE06 and twice with dielectric-dependent PBE0, 6 runs (112 atoms): 450 to 1,529 s each on 16 vCPUs (AMD EPYC, Intel Xeon).", "melt and quench of the insulator on the channel with PET-MAD, 10 runs (289 atoms): 1,166 to 2,206 s each on 16 vCPUs (AMD EPYC).", "r²SCAN relaxation of the stack in our DFT code, 10 runs (379 atoms): 403 to 1,829 s each on 16 vCPUs (AMD EPYC, Intel Xeon)."]}